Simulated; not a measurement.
{"formula": "ZnSiAsP", "space_group": "Cc", "property": "point defect", "of": {"defect": "O on P's site"}, "method": {"name": "r²SCAN supercell at one k-point, searched from several starting structures in PBEsol, corrected for its size, and set against HSE06's band edges", "program": "VASP 6.6.1, with our DFT code for the band edges and the permittivity, and pydefect 0.10.1 for the correction"}, "notes": ["Charges from +1 to −1 were calculated, in a supercell of 48 atoms whose images lie 10.2 Å apart. There, at one mean-value k-point, away from Γ, VASP relaxed nine defect structures with PBEsol, and then, with r²SCAN, the best at each charge that the defect held. A relaxation stops, often at its first step in the second functional, once it is predicted to gain under 4 meV more in the first or 8 meV in the second, and that gain is counted. One that runs out of steps may have up to 50 meV left. The size correction (after Kumagai and Oba) uses a static permittivity of 11.8 to 12.0 by axis.", "O₂ is taken as no richer than at 1000 K and 1 bar, and all else is at 0 K.", "Only the nearest neighbours are listed, so longer bonds may be left out.", "The remaining notes are on the crystal's structure and ground state.", "The gap in r²SCAN is typically 20 to 30% too narrow, by our tests."], "caution": "Some of these results are doubtful; see the notes after them.", "structure": {"cell": {"a": 7.771, "b": 7.766, "c": 6.576, "beta": 125.75}, "sites": [["Zn", "4a", 0, 0.1338, 0], ["Si", "4a", 0.0137, 0.3803, 0.4998], ["As", "4a", 0.1403, 0.1307, 0.7499], ["P", "4a", 0.1256, 0.3842, 0.2502]], "relaxed_in": "r²SCAN", "starting_structure": "a calculated one from the Open Quantum Materials Database"}, "values": {"host_band_gap_eV": 1.81, "stable_charges": [1, -1], "transition_levels": [{"charges": "+1/-1", "above_valence_band_eV": 1.17, "below_conduction_band_eV": 0.64}], "formation_energy_with_fermi_level_at_valence_band_top_eV": {"+1": 1.34, "0": 2.74, "-1": 3.67}, "formation_energy_with_fermi_level_in_mid_gap_eV": 2.25, "growth_for_these_energies": {"favours_the_defect": "most", "chemical_potentials_from_elements_at_0_K_eV": {"O": -4.53, "P": -0.8}, "in_equilibrium_with": ["elemental Zn", "solid ZnSiP₂ from the Materials Project", "solid SiO₂ from the Materials Project"]}, "capture_of_a_carrier": {"charge_before": -1, "captures": "hole", "zero_phonon_line_eV": 0.93, "relaxation_energy_eV": 0.51, "mean_phonon_energy_meV": 15, "huang_rhys_factor": 33.2, "classical_barrier_to_nonradiative_capture_eV": 0.09, "emission_peak_if_radiative_eV": 0.42, "emission_width_at_300_K_eV": 0.39}}, "ground_state": {"method": "r²SCAN", "program": "our DFT code", "energy_above_hull_meV_per_atom": 4, "magnetic_order": "none"}, "notes_on_the_results": {"notes": ["Aligned by the mean electrostatic potential, HSE06's valence-band top lies 0.27 eV below r²SCAN's, and its conduction-band bottom 0.11 eV above r²SCAN's, whose gap is 1.43 eV with the supercell's settings. Unless it is said below, a deep level stays put while those edges move, so its depth changes by that edge's shift.", "The level (+1/−1) takes more than one electron at once (negative U), and there the charge 0 lies 0.23 eV higher.", "At a charge of +1, it has 2 Si at 1.71 Å, where P had 2 Si at 2.26 Å and 2 Zn at 2.36 Å (of which 2 Zn are now 3.30 to 3.38 Å away), and lies 0.7 Å off the site. At a charge of −1, it has 1 Si at 1.64 Å and 2 Zn at 2.06 to 2.13 Å, where P had 2 Si at 2.26 Å and 2 Zn at 2.36 Å (of which 1 Si is now 3.00 Å away), and lies 0.8 Å off the site, and one Zn atom has moved 1.0 Å towards the defect's site.", "These energies put the crystal 4 meV per atom above its competing phases of other formulas, which is within the functional's error, so it is taken as level with them, which narrows the chemical potentials' range or fixes them.", "At a charge of −1 the defect can capture a hole from the valence-band top, which frees 0.93 eV. The atoms then move, by 8.1 amu^½ Å in mass-weighted distance, and give 0.51 eV to phonons, so the emission peaks at 0.42 eV. By the forces that set off that motion, the phonons' mean energy is 15 meV, and so the Huang–Rhys factor is 33. That makes the band 0.21 eV wide at half its height in the cold, and 0.39 eV at 300 K. The two states' parabolas cross 0.09 eV up, which is the classical barrier to capture without light. Any error in HSE06's gap passes into these energies. This capture is at the level (0/−1), 0.93 eV above the valence-band top and 0.88 eV below the conduction-band bottom. That isn't among the levels above, since the state at a charge of 0 misses being stable by 0.23 eV where it comes nearest. In that state, with one unpaired electron and 45% of the atoms' spin on one Si, it has 1 Si at 1.67 Å and 2 Zn at 2.10 to 2.17 Å, where P had 2 Si at 2.26 Å and 2 Zn at 2.36 Å (of which 1 Si is now 2.96 Å away), and lies 0.6 Å off the site. Stiff modes rule the phonons' mean energy, so the Huang–Rhys factor is a lower bound. In our tests in GaN, this method's emission peaks were 0.15 to 0.9 eV too low.", "These further numbers aren't settled. At a charge of 0 the search for a trapped electron found one that is bound by 0.21 eV, but only 24% of it lies on its leading atom. The distortion that traps the electron costs 0.56 eV, so that its light would peak at 1.04 eV."], "on_the_method": {"known_error": "Twenty donors' levels were 0.15 eV from measured ones on average, but the seven deeper than 0.1 eV were 0.4 off and the worst 1.4; formation energies were 0.5 eV off for Schottky and Frenkel pairs, nearly all in halides, and a like calculation of neutral oxygen vacancies was 0.8 eV off."}}, "run_times": {"this_property": ["Our DFT code, r²SCAN single point (8 atoms, 60 k-points): 10 s on 4 vCPUs (AMD EPYC).", "Our DFT code, HSE06 single point with band energies (8 atoms, 100 k-points, bands at 3 k-points): 83 s on 16 vCPUs (AMD EPYC).", "Our DFT code, r²SCAN single point with band energies (8 atoms, 128 k-points, bands at 4 k-points): 17 s on 4 vCPUs (AMD EPYC).", "Our DFT code, r²SCAN DFPT Γ-point phonons, permittivity and Born charges with their ground state (8 atoms, 128 k-points, 432-point k-mesh for the density and further k-points of its own for the field's response): 75 s on 16 vCPUs (AMD EPYC).", "pydefect, finite-size charge corrections, 15 runs: 2 to 3 s each on 4 vCPUs (AMD EPYC), summing to 31 s.", "Its runs, timed or not, include those on the perfect crystal, and any on an element, but not those behind its hull of competing phases."]}}